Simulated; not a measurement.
{"formula": "PdAgAuAl", "space_group": "P4mm", "property": "plasma frequency and Fermi velocity", "method": {"name": "r²SCAN", "program": "The DFT code and BoltzTraP2 26.3.1", "known_error": "In our tests on 28 metals, its plasma frequencies missed the measured ones by 13% in the median and were mostly too high, most of all in the magnets Fe and FeSn, at 1.7 and 2.6 times the measured."}, "notes": ["BoltzTraP2 interpolated the bands from 300 irreducible k-points. The sums over the Fermi surface are at 300 K, without spin–orbit coupling. The plasma frequency is Drude's, unscreened. All electrons are taken to have one mean free path λ, which isn't calculated. Correlations that make electrons heavier are left out."], "structure": {"cell": {"a": 3.001, "c": 7.052}, "sites": [["Pd", "1a", 0, 0, 0], ["Ag", "1b", 0.5, 0.5, 0.2765], ["Au", "1a", 0, 0, 0.564], ["Al", "1b", 0.5, 0.5, 0.8009]], "relaxed_in": "r²SCAN", "starting_structure": "a calculated one from the Alexandria database"}, "values": {"plasma_frequency_eV": 7.21, "rms_fermi_velocity_1e5_m_per_s": 10.6, "resistivity_times_mean_free_path_1e-16_ohm_m2": 10.4, "lowest_plasma_frequency_eV": 7.08, "highest_plasma_frequency_eV": 7.47, "resistivity_times_mean_free_path_along_best_axis_1e-16_ohm_m2": 10.2, "resistivity_times_mean_free_path_along_worst_axis_1e-16_ohm_m2": 10.9}, "ground_state": {"method": "r²SCAN", "program": "dft", "energy_above_hull_meV_per_atom": 60, "magnetic_order": "none"}, "notes_on_the_results": {"notes": ["The plasma frequency is 7.08 eV in the ab plane and 7.47 along c, with a root mean square of 7.21. On their own k-mesh, these sums have 0.28 states per eV and atom at the Fermi level.", "The resistivity times λ is 10.2 × 10⁻¹⁶ Ω m² in the ab plane and 10.9 along c, with a harmonic mean of 10.4."]}, "run_times": {"this_property": ["r²SCAN single point with band energies, 3 runs (4 atoms, 648 k-points): from 13 s (bands at 320 k-points) to 16 s (bands at 300 k-points) on 4 vCPUs (AMD EPYC), summing to 43 s.", "BoltzTraP2, band interpolation and Boltzmann transport, 2 runs (4 atoms, 4 bands): 9 s (126 irreducible k-points) and 10 s (300 irreducible k-points) on 4 vCPUs (Intel Xeon).", "Together these used 4.1 vCPU-minutes."]}}